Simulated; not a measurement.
{"formula": "SrPd5Si2", "space_group": "Immm", "property": "Bader charges", "method": {"name": "r²SCAN, with Bader's analysis of the density", "program": "our DFT code", "known_error": "In our tests on over 100 crystals, our DFT code's and VASP's mean charges of an element differed by 0.01 e in the median, and by about 0.3 e at most, in perchlorates, where our DFT code's match a calculation with all the electrons."}, "notes": ["A Bader charge is not an oxidation state: in a salt it's usually smaller, and in an alloy it also counts how the atoms share the space.", "Our own script averages the atoms' charges, and gives any maximum of the density on a bond between two like atoms of a non-metal or metalloid to those atoms.", "Electrons between the atoms, as in an electride, count as an atom's unless the density has a maximum there."], "structure": {"cell": {"a": 3.917, "b": 6.99, "c": 10.057}, "sites": [["Sr", "2a", 0, 0, 0], ["Pd", "2d", 0.5, 0, 0.5], ["Pd", "8l", 0, 0.1957, 0.3436], ["Si", "4j", 0.5, 0, 0.2646]], "relaxed_in": "r²SCAN", "starting_structure": "a calculated one from the Alexandria database"}, "values": {"mean_charges_e": {"Sr": 1.42, "Pd": -0.55, "Si": 0.66}, "mean_basin_volumes_Å3": {"Sr": 17.9, "Pd": 18.9, "Si": 12.5}}, "ground_state": {"method": "r²SCAN", "program": "our DFT code", "energy_above_hull_meV_per_atom": 2, "magnetic_order": "none"}, "run_times": {"this_property": ["Our DFT code, r²SCAN single point with Bader charges (8 atoms, 640 k-points): 28 s on 4 vCPUs (AMD EPYC)."]}}